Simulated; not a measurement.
{"formula": "SrMgSbF", "space_group": "P4/nmm", "property": "relaxed structure and formation energy", "method": {"name": "r²SCAN", "program": "dft", "known_error": "On compounds other than oxides and halides in our tests, it missed measured formation enthalpies by 0.06 eV per atom and volumes by 1.6% on average. Its competing phases and elements may have used any of our builds. Put on one zero, their energies agreed within 0.13 meV per atom in nine of ten, but about one magnetic run in fifty ended in another state."}, "notes": ["A learned potential took the relaxation's first steps, and DFT finished it. No distortion of lower symmetry was looked for, except any that an order of spins or orbitals brings, so the crystal may be unstable against one.", "The values with spin–orbit coupling rest on a further run, with no atom moved. All the others leave it out.", "The hull is built from a list of measured and predicted phases of these elements, in the same method. Most of those were relaxed by a learned potential and then loosely by DFT, which in a few left the potential's cell as it was.", "The formation energy is relative to fcc Sr (ferromagnetic in r²SCAN, unlike the real metal; the moments lower that metal by about 8 meV per Sr atom), hcp Mg, rhombohedral Sb and F₂ molecules.", "Our list of phases has no other structure of this formula, so none was compared.", "The gap in r²SCAN is typically 20 to 30% too narrow, by our tests.", "With spin–orbit coupling a gap in r²SCAN is usually too narrow, so it needn't be nearer the real one than the gap without."], "values": {"formation_energy_eV_per_atom": -2.154, "energy_above_hull_meV_per_atom": 24, "cohesive_energy_eV_per_atom": 3.89, "band_gap_eV": 1.54, "gap_is_direct": false, "least_direct_gap_eV": 1.56, "density_g_per_cm3": 4.45, "volume_Å3_per_atom": 23.55, "magnetic_order": "none", "formation_energy_with_spin_orbit_eV_per_atom": -2.154, "band_gap_with_spin_orbit_eV": 1.37, "least_direct_gap_with_spin_orbit_eV": 1.37, "dimensions_of_bonding": 3, "is_polar": false, "nearest_neighbours_Å": {"Sr–F": 2.54, "Mg–Sb": 2.85}, "neighbours": {"Sr": "4 F at 2.54 Å and 4 Sb at 3.61 Å [1 more Sb at 4.15 Å]", "Mg": "4 Sb at 2.85 Å and 4 Mg at 3.16 Å", "Sb": "4 Mg at 2.85 Å and 4 Sr at 3.61 Å [1 more Sr at 4.15 Å]", "F": "4 Sr at 2.54 Å [FSr₄ tetrahedron, angles 103 to 123°]"}, "shortest_distances_of_other_pairs_Å": {"Sr–Sr": 3.97}, "lowest_mixture_of_other_formulas": [{"formula": "SrMg2Sb2", "space_group": "P-3m1", "share_of_atoms": 0.625, "formation_energy_eV_per_atom": -0.942, "structure_is_from": "the Materials Project"}, {"formula": "SrF2", "space_group": "Fm-3m", "share_of_atoms": 0.375, "formation_energy_eV_per_atom": -4.24, "structure_is_from": "the Materials Project"}], "energy_above_that_mixture_meV_per_atom": 24}, "structure": {"origin_choice": 2, "cell": {"a": 4.467, "c": 9.442}, "sites": [["Sr", "2c", 0.25, 0.25, 0.3725], ["Mg", "2a", 0.75, 0.25, 0], ["Sb", "2c", 0.25, 0.25, 0.8121], ["F", "2b", 0.75, 0.25, 0.5]], "relaxed_in": "r²SCAN", "before_relaxation": {"source": "a calculated one from the Alexandria database", "space_group": "P4/nmm", "origin_choice": 2, "cell": {"a": 4.482, "c": 9.594}, "sites": [["Sr", "2c", 0.25, 0.25, 0.3697], ["Mg", "2a", 0.75, 0.25, 0], ["Sb", "2c", 0.25, 0.25, 0.8116], ["F", "2b", 0.75, 0.25, 0.5]]}}, "notes_on_the_results": {"notes": ["Through its 4 F, Sr shares edges with 4 Sr, and corners with 4 Sr (Sr–F–Sr 123°). That count leaves out Mg and Sb.", "No moments survive from a start with parallel spins.", "The band gap is indirect, from a point near k = (0.19, 0, 0.49) to Γ. The least direct gap lies at Γ. Here k is in the reciprocal axes of the conventional cell."]}, "run_times": {"relaxation_and_ground_state": ["The learned potential PET-MAD, first guess at the structure, which DFT may not use (8 atoms): 16 s on 4 vCPUs (AMD EPYC).", "r²SCAN single point, 3 runs (8 atoms): from 9 s (75 k-points, spin-polarised) to 9 s (75 k-points) on 4 vCPUs (AMD EPYC), summing to 27 s.", "r²SCAN relaxation (8 atoms, 75 k-points, 5 steps): 9 s on 4 vCPUs (AMD EPYC).", "r²SCAN single point with band energies, 3 runs (8 atoms, 75 k-points): from 6 s (bands at 10 k-points) to 15 s (bands at 59 k-points) on 4 vCPUs (AMD EPYC), summing to 28 s.", "r²SCAN+SOC single point with band energies (8 atoms, 75 k-points, bands at 11 k-points): 15 s on 4 vCPUs (AMD EPYC).", "r²SCAN+SOC single point with band energies (8 atoms, 75 k-points, with a search for the band edges over many further k-points): 7 s on 16 vCPUs (AMD EPYC).", "Together these used 8.2 vCPU-minutes."]}}